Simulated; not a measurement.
{"fragment": "SiCH3", "formula": "SiCH3", "covered_by": "F*, 22 in the cell, or 13.9 a nm²", "face": "MnP-type RhSi(011)", "about": "Part of a network of reactions for the thermal atomic layer deposition of RhSi on itself. The slab was cut from the crystal at rev-vdW-DF2's lattice (a = 5.570, b = 3.107, c = 6.393 Å), and is 7.0 Å thick, with its lowest 50% of atoms held and Si outermost. In rev-vdW-DF2 it had the lowest surface energy of 38 endings of 9 low-index faces that aren't polar, each in its smallest cell, at chemical potentials midway between those of the film's equilibria with its two neighbouring solids. In rev-vdW-DF2's tests of this slab with Cl, CO and an adatom, a finer k-mesh than the energies' moved an energy of adsorption by up to 0.02 eV (1.2%), and more held layers by 0.05 eV (3.8%), where the percentages are of those energies' mean size. The film is taken to be this form of the crystal, though it may grow in another, or be amorphous.", "method": "Plane-wave PAW DFT in our DFT code. rev-vdW-DF2 made the structures and vibrations, from starts that learned potentials proposed, and r²SCAN+rVV10, optB88-vdW and RPBE are single points on those structures. optB88-vdW is close kin to rev-vdW-DF2, so their agreement shows little. RPBE has no dispersion, so it binds large fragments too weakly, to the slab and to each other. A star marks what is adsorbed. Energies are electronic, with no zero-point energy unless they say so. PET-MAD ran with D3 dispersion. The slab is Rh48Si48, with its lowest 48 atoms held, in a cell of 1.58 nm² by 22.5 Å, with a dipole correction. Its k-mesh is 2×2 shifted for structures and 2×2 shifted for energies, which are extrapolated from a Gaussian smearing of 0.2 eV. Each energy had a search for lower electronic states. rev-vdW-DF2's also tested for a magnet, and the other methods have spin only where it found one. In a bond or a structure the slab's atoms are marked (s) and the layer's (l), and z is from the slab's highest atom under the layer alone. Atoms count as bonded within 1.22 times the sum of their covalent radii plus 0.1 Å, and hollows of different stacking aren't told apart. Wavenumbers are with the slab held still, so by the reduced mass the stretch of a bond to one of its atoms is too low, by up to about half where that atom is much the lighter. The layer is held still too, so the stretch of a heavy atom's bond to one of its light atoms can be several times too low. The layer's copies are spectators, and whatever the equation names is added to them. Every structure has that same count, which stay whole on the slab but are arranged anew, and its energy is taken against the layer alone, as its own search arranged it, which needn't be the lowest way. What is added can squeeze the spectators into the rest of a small cell, which can cost more than on a wide face at this coverage. Only a metal atom that is added, bare or in a complex, may bond to spectators, and not if one of its ligands is their like. Any other bond to one counts as another species, and so as another step. Whether such a layer would form, or last at a process's temperature, isn't tested here.", "the_layer_alone_in_rev-vdW-DF2": {"copies_by_their_bonds": {"F to 1 Si": 18, "F to 1 Rh and 1 Si": 3, "F to 2 Rh and 1 Si": 1}, "copies_under_a_slab_atom": 2, "it_rebuilds_the_face": "It moves atoms of the slab by up to about 1.7 Å."}, "known_errors": ["Against 9 binding energies of H, O and small molecules on Ru, Rh and Ir, derived from measurements, the mean absolute error was 0.33 eV (29% of the mean size) in rev-vdW-DF2, 0.49 (43%) in r²SCAN+rVV10, 0.33 (29%) in optB88-vdW and 0.29 (25%) in RPBE. In rev-vdW-DF2, all of them were too strong. RPBE's error is mostly that of NH₃ and two alkanes, which it binds too weakly or not at all. In rev-vdW-DF2, 7 differences between them of over 0.2 eV (0.61 on average) were 25% off, and 100% had the right sign. So rev-vdW-DF2 missed our pass mark (0.2 eV and 25%, with differences under 50% off and 85% right in sign). Trends between faces are barely tested. No measured case had a halogen, a precursor or a large ligand, or was on Mo or a compound.", "That check is of clean faces. Among spectators only two values were checked, water's binding among O on Ru and CO's barrier to burning among O on Rh (with 0.44 of a layer, against the measured 0.5), and the mean absolute error was 0.18 eV (20% of the mean size) in rev-vdW-DF2, 0.33 (37%) in r²SCAN+rVV10, 0.18 (21%) in optB88-vdW and 0.27 (30%) in RPBE. These are too few for a pass.", "A lower arrangement may exist. A fragment that is no step's reactant has seldom had such a start.", "Of 161 random states and tops on covered faces, a search twice as long from another seed found one lower by over 0.1 eV for 29 (18%), by 1.12 eV at most, and only a higher one for 25. It found one for 1 of the 2 that had none.", "In 14 random cases with no spin in the narrower cells, VASP's r²SCAN+rVV10 gave the saddles' heights over their two ends within 0.008 eV of this program's on average (1.0% of their mean size), and 0.04 eV at worst."], "search": "The learned potential PET-MAD relaxed 120 starts, and then 64 changes to the lowest. Some were set aside, as one of the slab's atoms left its site (46 starts); a spectator rose out of contact with the slab (41 starts); it bonded to a spectator (11 starts). Another learned potential relaxed the lowest again. DFT relaxed 5 of the proposed structures.", "reaction": "CH4(g) + SiH4(g) → SiCH3* + 2.5 H2(g)", "its_energy_eV": {"clean": {"rev-vdW-DF2": -0.54, "r²SCAN+rVV10": -0.51, "optB88-vdW": -0.43, "RPBE": -0.09}}, "in_rev-vdW-DF2": {"bonded": "Si to 3 Rh and 2 Si", "bonded_on_the_clean_face": "Si to 4 Rh and 2 Si", "bonds_to_the_slab_Å": {"Si5–Rh(s)": [2.32, 2.47, 2.56], "Si5–Si(s)": [2.58, 2.9]}, "own_bonds_Å": {"C1–H2": 1.1, "C1–H3": 1.1, "C1–H4": 1.1, "C1–Si5": 1.87}, "bader_charge_e": 0.85, "bader_charges_e": {"C1": -0.74, "H2": 0.08, "H3": 0.08, "H4": 0.07, "Si5": 1.36}, "work_function_eV": {"the_layer_alone": 6.62, "with_it": 6.5}, "wavenumbers_cm-1": "156 175 208 215 231 282 691 747 768 1223 1373 1383 2949 3033 3057", "to_the_nearest_spectators_Å": ["H3–F(l) 2.56", "Si5–F(l) 2.64", "H3–F(l) 2.88"], "structure_Å": "C1 0.00 0.00 1.36; H2 0.35 0.93 1.83; H3 -1.08 -0.14 1.54; H4 0.54 -0.86 1.79; Si5 0.36 0.05 -0.47; Si(s) -0.03 0.91 -2.88; Rh(s) 0.45 -1.50 -2.19; Rh(s) -1.86 0.00 -1.76; Rh(s) 2.22 1.12 -1.69; Si(s) 3.20 -0.12 0.07; F(l) -3.37 -0.53 0.49; F(l) -0.56 2.49 -0.09; F(l) -2.76 2.07 0.80"}, "doubts": ["Some of these results are doubtful; see the notes after them."], "notes_on_the_results": {"doubts": ["SiCH3*, with the layer, moves an atom of the slab by about 1.88 Å, so it doesn't simply lie on the face as that was cut.", "In rev-vdW-DF2 3 of 5 starts of SiCH3* didn't stay as they were. The lowest of those moved an atom of the surface by 3.0 Å, 1.16 eV below the given state, which may be short-lived.", "The layer itself may not last. In rev-vdW-DF2 a structure of it in which one of the slab's atoms left its site lay 2.76 eV lower, and was set aside."]}, "run_times": ["a search for a fragment's layers with the learned potential PET-MAD (128 atoms): 7,575 s on 16 vCPUs (AMD EPYC).", "anneals by molecular dynamics, and relaxations with a learned potential, and not DFT (118 atoms): 112 s on one shared H100.", "relaxations with a learned potential, and not DFT, 2 runs (118 to 123 atoms): 1 to 4 s each on one shared H100.", "rev-vdW-DF2 relaxation of a slab in our DFT code, 9 runs (118 to 123 atoms): 146 to 953 s each on 16 vCPUs (AMD EPYC, Intel Xeon).", "rev-vdW-DF2 single point on a slab in our DFT code, with a search for lower electronic states, 5 runs (118 to 123 atoms): 34 to 505 s each on 16 vCPUs (AMD EPYC, Intel Xeon).", "a search for a fragment's poses with the learned potential PET-MAD (101 atoms): 225 s on 16 vCPUs (AMD EPYC).", "a search for a fragment's poses among spectators with the learned potential PET-MAD (123 atoms): 1,643 s on 16 vCPUs (AMD EPYC).", "r²SCAN+rVV10 single point on a slab in our DFT code, with a search for lower electronic states, 3 runs (118 to 123 atoms): 170 to 269 s each on 16 vCPUs (AMD EPYC, Intel Xeon).", "optB88-vdW single point on a slab in our DFT code, with a search for lower electronic states, 3 runs (118 to 123 atoms): 26 to 166 s each on 16 vCPUs (AMD EPYC, Intel Xeon).", "RPBE single point on a slab in our DFT code, with a search for lower electronic states, 3 runs (118 to 123 atoms): 40 to 80 s each on 16 vCPUs (AMD EPYC, Intel Xeon).", "rev-vdW-DF2 force constants of an adsorbate by finite differences in our DFT code (123 atoms): 1,287 s on 16 vCPUs (Intel Xeon)."]}